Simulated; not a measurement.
{"formula": "Ca2Pd3Al9", "space_group": "Cmcm", "property": "electric field gradients and quadrupole couplings", "method": {"name": "r²SCAN", "program": "our DFT code", "known_error": "In our tests on 74 crystals, 83 quadrupole couplings of various elements lay typically 10% from the measured ones, and within 25% four times in five, though small ones can be far off."}, "notes": ["The gradients are for atoms at rest. Vzz is the tensor's principal value of largest size. A coupling is the size of eQVzz/h, for the isotope's tabulated quadrupole moment Q (Stone, IAEA, INDC(NDS)-0833, 2021). A site's number counts its element's sites in the structure's order."], "caution": "Some of these results are doubtful; see the notes after them.", "structure": {"cell": {"a": 13.153, "b": 7.675, "c": 9.495}, "sites": [["Ca", "8g", 0.1621, 0.1663, 0.25], ["Pd", "4a", 0, 0, 0], ["Pd", "8e", 0.3284, 0, 0], ["Al", "4c", 0, 0.8669, 0.25], ["Al", "8f", 0, 0.3338, 0.0511], ["Al", "8g", 0.1019, 0.5566, 0.25], ["Al", "16h", 0.1668, 0.1684, 0.5758]], "relaxed_in": "r²SCAN", "starting_structure": "a guess, made by putting other elements into another crystal's structure, and relaxing or resizing it with learned potentials"}, "values": {"sites": {"Ca": {"Vzz_1e21_V_per_m2": -0.11, "asymmetry": 0.04, "isotope": "43Ca", "quadrupole_coupling_size_MHz": 0.111, "highest_NQR_line_MHz": 0.024}, "Pd1": {"Vzz_1e21_V_per_m2": 2.19, "asymmetry": 0.57, "isotope": "105Pd", "quadrupole_coupling_size_MHz": 34.9, "highest_NQR_line_MHz": 9.92}, "Pd2": {"Vzz_1e21_V_per_m2": 0.66, "asymmetry": 0.81, "isotope": "105Pd", "quadrupole_coupling_size_MHz": 10.6, "highest_NQR_line_MHz": 2.88}, "Al1": {"Vzz_1e21_V_per_m2": 1.16, "asymmetry": 0.62, "Vzz_axis": "along a", "isotope": "27Al", "quadrupole_coupling_size_MHz": 4.12, "highest_NQR_line_MHz": 1.16}, "Al2": {"Vzz_1e21_V_per_m2": 3.03, "asymmetry": 0.05, "Vzz_axis": "at 75° to its shortest bond (to Pd)", "isotope": "27Al", "quadrupole_coupling_size_MHz": 10.7, "highest_NQR_line_MHz": 3.22}, "Al3": {"Vzz_1e21_V_per_m2": 1.3, "asymmetry": 0.48, "Vzz_axis": "at 90° to its shortest bond (to Pd)", "isotope": "27Al", "quadrupole_coupling_size_MHz": 4.62, "highest_NQR_line_MHz": 1.33}, "Al4": {"Vzz_1e21_V_per_m2": 1.82, "asymmetry": 0.15, "Vzz_axis": "along c", "isotope": "27Al", "quadrupole_coupling_size_MHz": 6.44, "highest_NQR_line_MHz": 1.92}}}, "ground_state": {"method": "r²SCAN", "program": "our DFT code", "energy_above_hull_meV_per_atom": 0, "magnetic_order": "none"}, "notes_on_the_results": {"notes": ["By Löwdin's projections, Al2's p orbital along the axis of Vzz holds 0.61 electrons, and the two across it 0.80 each on average; Al3's p orbital along the axis of Vzz holds 0.67 electrons, and the two across it 0.76 each on average; Al4's p orbital along the axis of Vzz holds 0.69 electrons, and the two across it 0.79 each on average. These counts move charge from anions to cations, so they compare only between sites with like neighbours, and to about 0.03 electron. In our tests an imbalance of under 0.2 electron followed the gradient poorly.", "The gradient at Pd1 and Pd2 is what is left of large parts that cancel. In our repeats of gradients over 0.3 × 10²¹ V/m² that passed our other checks, our DFT code's and VASP's sizes differed by over a quarter at 3 of 36 sites of Pd and 12 of 55 of Pt.", "At Ca, Pd1 and Pd2, a coarser mesh of k-points may change the gradient by up to a quarter, or by 0.04 × 10²¹ V/m² where it is small.", "Where the asymmetry is near 1, Vzz's sign and axis say little."]}, "run_times": {"this_property": ["Our DFT code, r²SCAN single point with electric field gradients, 2 runs (28 atoms): 7 s (128 k-points) and 12 s (240 k-points) on 16 vCPUs (AMD EPYC).", "Our DFT code, r²SCAN single point (28 atoms, 192 k-points): 28 s on 16 vCPUs (Intel Xeon).", "Together these used 13 vCPU-minutes."]}}